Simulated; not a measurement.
{"formula": "CrPt12Sn3", "space_group": "P4/mmm", "property": "electric field gradients and quadrupole couplings", "method": {"name": "r²SCAN", "program": "our DFT code", "known_error": "In our tests on 74 crystals, none a known magnet or with a U, 83 quadrupole couplings lay typically 10% from the measured ones, but small ones can be far off, and in four salts with nearly degenerate d orbitals Fe's Mössbauer splittings were mostly 1.6 to 3 times too large."}, "notes": ["The gradients are for atoms at rest. Vzz is the tensor's principal value of largest size. A coupling is the size of eQVzz/h, for the isotope's tabulated quadrupole moment Q (Stone, IAEA, INDC(NDS)-0833, 2021). A site's number counts its element's sites in the structure's order. The gradients are calculated with harder PAW data than usual, which can change the gradients at elements other than Pt by about a tenth.", "Spin–orbit coupling is left out, which can move the gradients at and beside Pt and Sn. In our tests it moved some heavy elements' by next to nothing, and Bi's in Bi₂Se₃ by over half.", "The gradients are those of the magnetic state, whose order, uneven filling of the orbitals or slight distortion can give a site a gradient or an asymmetry that the structure's symmetry forbids. Where it makes a site's atoms differ, the largest is given. An NQR line leaves out the hyperfine field of that order, which would split it.", "The remaining notes are on the crystal's structure and ground state.", "r²SCAN puts the magnetic metals Cr, Fe and Co too low in energy beside many of their compounds, so one that has been made can seem unstable, most of all where that element is among its competing phases.", "r²SCAN can give a metal moments that are too large, or that the real one lacks, and can choose the wrong order."], "caution": "Some of these results are doubtful; see the notes after them.", "values": {"sites": {"Cr": {"Vzz_1e21_V_per_m2": -1.15, "asymmetry": 0.0, "isotope": "53Cr", "quadrupole_coupling_size_MHz": 4.16, "highest_NQR_line_MHz": 2.08}, "Sn1": {"Vzz_1e21_V_per_m2": 0.85, "asymmetry": 0.0}, "Sn2": {"Vzz_1e21_V_per_m2": 0.53, "asymmetry": 0.0}}}, "structure": {"cell": {"a": 3.993, "c": 16.002}, "sites": [["Cr", "1a", 0, 0, 0], ["Pt", "1c", 0.5, 0.5, 0], ["Pt", "1d", 0.5, 0.5, 0.5], ["Pt", "2h", 0.5, 0.5, 0.2472], ["Pt", "4i", 0, 0.5, 0.1189], ["Pt", "4i", 0, 0.5, 0.373], ["Sn", "1b", 0, 0, 0.5], ["Sn", "2g", 0, 0, 0.2438]], "relaxed_in": "r²SCAN", "starting_structure": "a calculated one from the Alexandria database"}, "ground_state": {"method": "r²SCAN", "program": "our DFT code", "energy_above_hull_meV_per_atom": 16, "magnetic_order": "ferromagnetic", "kind_of_order_is_decided_in_this_method": false}, "notes_on_the_results": {"notes": ["At Pt1, a coarser mesh of k-points changes the gradient by 19%.", "By Löwdin's projections, Pt2's d orbitals hold 9.08 electrons, and dxy + dx²−y² − (dxz + dyz)/2 − dz² is +0.01, with z along the axis of Vzz; Pt3's d orbitals hold 9.06 electrons, and dxy + dx²−y² − (dxz + dyz)/2 − dz² is +0.02, with z along the axis of Vzz; Pt5's d orbitals hold 9.06 electrons, and dxy + dx²−y² − (dxz + dyz)/2 − dz² is +0.02, with z along the axis of Vzz. These counts move charge from anions to cations, so they compare only between sites with like neighbours, and to about 0.03 electron. A positive imbalance makes Vzz more positive, but uneven p orbitals, which aren't counted, often outweigh it.", "The gradient at Pt1, Pt2, Pt3, Pt4 and Pt5 is what is left of large parts that cancel. In our repeats of gradients over 0.3 × 10²¹ V/m² that passed our other checks, our DFT code's and VASP's sizes differed by over a quarter at 3 of 36 sites of Pd and 12 of 55 of Pt.", "At Cr, Sn1 and Sn2, a coarser mesh of k-points may change the gradient by up to a quarter, or by 0.04 × 10²¹ V/m² where it is small.", "The remaining notes are on the crystal's structure and ground state.", "The magnetic order is undecided, since the lowest states are too close to rank with confidence."]}, "run_times": {"this_property": ["Our DFT code, r²SCAN single point with electric field gradients, 2 runs (16 atoms, spin-polarised, 800 eV cutoff): 48 s (324 k-points) and 3.6 min (726 k-points) on 16 vCPUs.", "Our DFT code, r²SCAN single point (16 atoms, 1,152 k-points, spin-polarised): 4.0 min on 16 vCPUs (Intel Xeon).", "Together these used 2.3 vCPU-hours."]}}